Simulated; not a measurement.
{"formula": "ScNi5Ge2", "space_group": "Immm", "property": "orbital make-up of the electronic states", "method": {"name": "r²SCAN, with Löwdin's projections of the states", "program": "our DFT code", "known_error": "In our tests on 61 crystals, our DFT code and VASP agreed within 0.05 eV on a centre and 1 point on a share nine times in ten, but another choice of orbitals often changes a share by 10 to 60% of itself, and typically moves a centre by 0.1 eV, or by 0.3 for an early metal's d and 0.7 for a metal's p."}, "notes": ["Our DFT code projects the states on free atoms' orbitals, made orthogonal by Löwdin's method, and our own script averages over energy, so counts and shares are approximate.", "A shell's centre is the mean energy of the middle 80% of its filled states, over all its element's atoms, and its marks are the means around their 10% and 90% points. Its count includes its share of the bonds, so a formally empty shell has one too.", "Energies are from the Fermi level, and states are counted down to −12 eV, or −17 for Sc 3d, Ge 4s and Ge 4p. A shell may have gaps between its marks, so its centre is a mean and needn't be a level. Weight in a distant band can pull a mark far out, and the centre too.", "Densities of states are of both spins, and are converged to about 5%, except beside narrow peaks and in dips. Those at the Fermi level are averaged over about 0.1 eV, so beside a steep edge they take in its tail.", "The rest of the states lies in shells that aren't named, such as most elements' outer s, or in no orbital, as between the atoms. Most metals' empty p shells aren't projected on, so their neighbours' counts and shares take in part of that weight.", "The d shell of Sc is wide enough to take in part of the neighbours' states, so its weight in the filled states and at the Fermi level can be too high."], "structure": {"cell": {"a": 3.469, "b": 6.655, "c": 9.087}, "sites": [["Sc", "2a", 0, 0, 0], ["Ni", "2d", 0.5, 0, 0.5], ["Ni", "8l", 0, 0.1897, 0.3615], ["Ge", "4j", 0.5, 0, 0.2452]], "relaxed_in": "r²SCAN", "starting_structure": "a calculated one from the Alexandria database"}, "values": {"filled_shells": {"Sc 3d": {"electrons_per_atom": 1.9, "centre_eV": -2.37, "lower_mark_eV": -6.1, "upper_mark_eV": -0.5}, "Ni 3d": {"electrons_per_atom": 8.9, "centre_eV": -2.12, "lower_mark_eV": -3.8, "upper_mark_eV": -0.9}, "Ge 4s": {"electrons_per_atom": 1.5, "centre_eV": -9.82, "lower_mark_eV": -11.4, "upper_mark_eV": -4.3}, "Ge 4p": {"electrons_per_atom": 3.2, "centre_eV": -4.3, "lower_mark_eV": -6.3, "upper_mark_eV": -1.5}}, "states_at_the_fermi_level_per_eV_per_atom": 0.6, "mean_states_per_eV_per_atom_in_ranges_from_the_fermi_level": {"−1.5 to 0 eV": 1.35, "−0.3 to 0 eV": 0.46, "0 to 0.3 eV": 0.64, "0 to 1.5 eV": 0.58}, "shares_at_the_fermi_level_percent": {"Ni 3d": 67, "Ge 4p": 13, "Sc 3d": 10, "Ge 4s": 1, "the rest": 8}, "states_at_the_fermi_level_per_eV_per_atom_of_its_element": {"Sc 3d": 0.49, "Ni 3d": 0.64, "Ge 4s": 0.033, "Ge 4p": 0.31}}, "ground_state": {"method": "r²SCAN", "program": "our DFT code", "energy_above_hull_meV_per_atom": 81, "magnetic_order": "none"}, "notes_on_the_results": {"notes": ["Within 1.5 eV of the Fermi level the density of states, per eV and atom and averaged over about 0.1 eV, is highest (2.68) at −1.35 eV. It stays above half of that from −1.83 to −0.78 eV, which reaches beyond those 1.5 eV. Within 1.5 eV of the Fermi level it is lowest (0.38) at the upper end of that range."]}, "run_times": {"this_property": ["Our DFT code, r²SCAN single point with density of states (8 atoms, 12×12×12 k-mesh, 21×21×21 k-mesh for the density of states): 98 s on 16 vCPUs (Intel Xeon)."]}}